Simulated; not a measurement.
{"formula": "V2Pd8Sb", "space_group": "C2/m", "property": "electric field gradients and quadrupole couplings", "method": {"name": "r²SCAN", "program": "our DFT code", "known_error": "In our tests on 74 crystals, none a known magnet or with a U, 83 quadrupole couplings lay typically 10% from the measured ones, but small ones can be far off, and in four salts with nearly degenerate d orbitals Fe's Mössbauer splittings were mostly 1.6 to 3 times too large."}, "notes": ["The gradients are for atoms at rest. Vzz is the tensor's principal value of largest size. A coupling is the size of eQVzz/h, for the isotope's tabulated quadrupole moment Q (Stone, IAEA, INDC(NDS)-0833, 2021). A site's number counts its element's sites in the structure's order.", "Spin–orbit coupling is left out, which can move the gradients at and beside Sb. In our tests it moved some heavy elements' by next to nothing, and Bi's in Bi₂Se₃ by over half.", "The gradients are those of the magnetic state, whose order, uneven filling of the orbitals or slight distortion can give a site a gradient or an asymmetry that the structure's symmetry forbids. Where it makes a site's atoms differ, the largest is given. An NQR line leaves out the hyperfine field of that order, which would split it.", "The remaining notes are on the crystal's structure and ground state.", "A non-collinear magnetic order, of which none was calculated, may be lower.", "r²SCAN can give a metal moments that are too large, or that the real one lacks, and can choose the wrong order."], "caution": "Some of these results are doubtful; see the notes after them.", "structure": {"cell": {"a": 14.113, "b": 3.986, "c": 6.144, "beta": 103.92}, "sites": [["V", "4i", 0.2758, 0, 0.356], ["Pd", "4i", 0.0975, 0, 0.463], ["Pd", "4i", 0.1812, 0, 0.918], ["Pd", "4i", 0.3501, 0, 0.7915], ["Pd", "4i", 0.4546, 0, 0.2672], ["Sb", "2a", 0, 0, 0]], "relaxed_in": "r²SCAN", "starting_structure": "a calculated one from the Alexandria database"}, "values": {"sites": {"V": {"Vzz_1e21_V_per_m2": 1.68, "asymmetry": 0.67, "isotope": "51V", "quadrupole_coupling_size_MHz": 2.12, "highest_NQR_line_MHz": 0.432}, "Pd1": {"Vzz_1e21_V_per_m2": 3.23, "asymmetry": 0.46, "isotope": "105Pd", "quadrupole_coupling_size_MHz": 51.6, "highest_NQR_line_MHz": 14.9}, "Pd2": {"Vzz_1e21_V_per_m2": 2.32, "asymmetry": 0.85, "isotope": "105Pd", "quadrupole_coupling_size_MHz": 37.1, "highest_NQR_line_MHz": 10.0}, "Pd3": {"Vzz_1e21_V_per_m2": -6.94, "asymmetry": 0.53, "isotope": "105Pd", "quadrupole_coupling_size_MHz": 111, "highest_NQR_line_MHz": 31.7}, "Pd4": {"Vzz_1e21_V_per_m2": -5.24, "asymmetry": 0.96, "isotope": "105Pd", "quadrupole_coupling_size_MHz": 83.7, "highest_NQR_line_MHz": 22.3}, "Sb": {"Vzz_1e21_V_per_m2": -9.16, "asymmetry": 0.81, "Vzz_axis": "at 23° to its shortest bond (to Pd)", "isotope": "121Sb", "quadrupole_coupling_size_MHz": 120, "highest_NQR_line_MHz": 32.9}}}, "ground_state": {"method": "r²SCAN", "program": "our DFT code", "energy_above_hull_meV_per_atom": 41, "magnetic_order": "antiferromagnetic"}, "notes_on_the_results": {"notes": ["By Löwdin's projections, Sb's p orbital along the axis of Vzz holds 1.14 electrons, and the two across it 1.08 each on average. These counts move charge from anions to cations, so they compare only between sites with like neighbours, and to about 0.03 electron. In our tests an imbalance of under 0.2 electron followed the gradient poorly.", "The gradient at Pd1, Pd2, Pd3 and Pd4 is what is left of large parts that cancel. In our repeats of gradients over 0.3 × 10²¹ V/m² that passed our other checks, our DFT code's and VASP's sizes differed by over a quarter at 3 of 36 sites of Pd and 12 of 55 of Pt.", "At V, Pd1, Pd2, Pd3 and Pd4, a coarser mesh of k-points may change the gradient by up to a quarter, or by 0.04 × 10²¹ V/m² where it is small.", "Where the asymmetry is near 1, Vzz's sign and axis say little.", "The remaining notes are on the crystal's structure and ground state.", "In its magnetic order, a distortion shifts atoms by up to 0.01 Å, which is averaged out in the structure that is given."]}, "run_times": {"this_property": ["Our DFT code, r²SCAN single point with electric field gradients (22 atoms, 630 k-points, spin-polarised): 3.7 min on 32 vCPUs (AMD EPYC).", "Our DFT code, r²SCAN single point with electric field gradients (22 atoms, 280 k-points, spin-polarised): 2.5 min on 16 vCPUs (AMD EPYC).", "Our DFT code, r²SCAN single point (22 atoms, 320 k-points, spin-polarised): 4.3 min on 16 vCPUs (AMD EPYC).", "Together these used 3.8 vCPU-hours."]}}